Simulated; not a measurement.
{"formula": "ZrTeSe2", "space_group": "P2_1/m", "property": "plasma frequency and Fermi velocity", "method": {"name": "r²SCAN+rVV10", "program": "The DFT code and BoltzTraP2 26.3.1", "known_error": "In our tests on 28 metals, its plasma frequencies missed the measured ones by 13% in the median and were mostly too high, most of all in the magnets Fe and FeSn, at 1.7 and 2.6 times the measured."}, "notes": ["BoltzTraP2 interpolated the bands from 2071 irreducible k-points. The sums over the Fermi surface are at 300 K, without spin–orbit coupling. The plasma frequency is Drude's, unscreened. All electrons are taken to have one mean free path λ, which isn't calculated. Correlations that make electrons heavier are left out."], "caution": "Some of these results are doubtful; see the notes after them.", "structure": {"cell": {"a": 5.464, "b": 3.852, "c": 9.927, "beta": 99.87}, "sites": [["Zr", "2e", 0.2025, 0.25, 0.3494], ["Te", "2e", 0.6365, 0.25, 0.8499], ["Se", "2e", 0.0823, 0.25, 0.7999], ["Se", "2e", 0.731, 0.25, 0.4512]], "relaxed_in": "r²SCAN+rVV10", "starting_structure": "a calculated one from the Open Quantum Materials Database"}, "values": {"plasma_frequency_eV": 0.57, "rms_fermi_velocity_1e5_m_per_s": 2.72, "resistivity_times_mean_free_path_1e-16_ohm_m2": 479, "lowest_plasma_frequency_eV": 0.26, "highest_plasma_frequency_eV": 0.78, "resistivity_times_mean_free_path_along_best_axis_1e-16_ohm_m2": 325, "resistivity_times_mean_free_path_along_worst_axis_1e-16_ohm_m2": null}, "ground_state": {"method": "r²SCAN+rVV10", "program": "dft", "energy_above_hull_meV_per_atom": 46, "magnetic_order": "none"}, "notes_on_the_results": {"notes": ["The plasma frequency is 0.78 eV along a, 0.55 along b and 0.26 normal to the ab plane, with a root mean square of 0.57. On their own k-mesh, these sums have 0.043 states per eV and atom at the Fermi level.", "The resistivity times λ is 325 × 10⁻¹⁶ Ω m² at 3° from a, 411 along b and 1300 at 3° from the normal to the ab plane, with a harmonic mean of 479. A product of over 999 isn't given as a value, since it is only rough, and the k-mesh's noise can make it far too low.", "In this method it has few carriers, whose number rests on a slight overlap of the bands, so these figures are only rough.", "The remaining notes are on the crystal's structure and ground state.", "The ground state's bands, in r²SCAN+rVV10, touch or overlap only slightly, and that functional can close a real gap."]}, "run_times": {"this_property": ["r²SCAN+rVV10 single point with band energies, 8 runs (8 atoms, 210 k-points): from 10 s (bands at 112 k-points) to 29 s (bands at 1,036 k-points) on 16 vCPUs (AMD EPYC), summing to 2.3 min.", "BoltzTraP2, band interpolation and Boltzmann transport, 4 runs (8 atoms): from 2 s (4 bands, 112 irreducible k-points) to 18 s (5 bands, 2,071 irreducible k-points) on 4 vCPUs (AMD EPYC), summing to 29 s.", "Together these used 39 vCPU-minutes."]}}